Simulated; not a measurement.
{"formula": "Ba5Gd8Co4O21", "space_group": "I4/m", "property": "magnetic ground state among collinear orders", "method": {"name": "r²SCAN+U (U = 2.3 eV on Co)", "program": "dft", "known_error": "On oxides and halides with a U in our tests, it told rightly whether a magnet has a net moment or is an antiferromagnet in 158 of 184, missed measured ordered moments by 0.3 μB on average, and gave an order to 10 of 11 that really have none. Its competing phases and elements may have used any of our builds. Put on one zero, their energies agreed within 0.13 meV per atom in nine of ten, but about one magnetic run in fifty ended in another state."}, "notes": ["The moments are spins alone, and a site's is that within a sphere whose radius is about 0.4 of its atom's shortest bond.", "A label such as Gd1 counts that element's sites, in the structure's order.", "In our tests on oxides, the gap in r²SCAN with a U missed measured ones by 0.5 eV on average, and was about as often too wide as too narrow."], "caution": "Some of these results are doubtful; see the notes after them.", "values": {"magnetic_order": "antiferromagnetic", "kind_of_order_is_decided_in_this_method": true, "net_moment_μB_per_formula_unit": 0.0, "site_moments_μB": {"Gd1": [6.86, -6.86], "Gd2": [6.87, -6.87], "Co": [2.5, -2.5], "O2": [0.06, -0.06], "O3": [0.04, -0.04], "O4": [0.06, -0.06]}, "list_of_orders": [{"order": "the ground state's order (spins opposed in all of the Co–Co pairs at 4.98 Å, none at 5.75 Å and all of the Gd1–Gd2 pairs at 3.47 Å)", "energy_meV_per_magnetic_atom": -6.9}, {"order": "spins opposed in all of the Co–Co pairs at 4.98 Å, all at 5.75 Å and half of the Gd1–Gd2 pairs at 3.47 Å", "energy_meV_per_magnetic_atom": -6.2}, {"order": "spins opposed in half of the Co–Co pairs at 4.98 Å, half at 5.75 Å and all of the Gd1–Gd2 pairs at 3.47 Å", "energy_meV_per_magnetic_atom": -6.1}, {"order": "Co opposed to Gd", "energy_meV_per_magnetic_atom": -3.6}, {"order": "parallel spins", "energy_meV_per_magnetic_atom": 0}]}, "structure": {"cell": {"a": 13.887, "c": 5.772}, "sites": [["Ba", "2a", 0, 0, 0], ["Ba", "8h", 0.138, 0.4647, 0], ["Gd", "8h", 0.1663, 0.7515, 0], ["Gd", "8h", 0.3565, 0.589, 0], ["Co", "8h", 0.0412, 0.25, 0], ["O", "2b", 0, 0, 0.5], ["O", "8h", 0.036, 0.6278, 0], ["O", "16i", 0.0467, 0.8207, 0.2478], ["O", "16i", 0.1464, 0.2597, 0.2436]], "relaxed_in": "r²SCAN+U (U = 2.3 eV on Co)", "starting_structure": "a measured one from the Crystallography Open Database"}, "ground_state": {"method": "r²SCAN+U", "program": "dft", "energy_above_hull_meV_per_atom": 0}, "notes_on_the_results": {"notes": ["By their coarse meshes of k-points, the list's energies can be several meV off.", "Co spins are opposed in all of the Co–Co pairs at 4.98 Å and in none at 5.75 Å. Gd spins are opposed in all of the Gd2–Gd2 pairs at 3.32 Å and in all of the Gd1–Gd2 pairs at 3.47 Å.", "This is the lowest state found from 61 collinear starts. The list's distances and energies, per Gd or Co atom, are from rougher runs with fewer k-points, on the structure relaxed from parallel spins. With the full k-points, and relaxed only where that promised a gain, this state lies 6.9 meV per Gd or Co atom below parallel spins. Relaxing this order promised next to no gain, so its structure is the one to which the parallel start relaxed. The list leaves out further states, from −5.9 up.", "The electrons with a U may settle in several states, and this is the lowest that a search found in this cell."]}}